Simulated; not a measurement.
{"formula": "LiTl", "space_group": "Cmce", "property": "plasma frequency and Fermi velocity", "method": {"name": "r²SCAN", "program": "The DFT code and BoltzTraP2 26.3.1", "known_error": "In our tests on 28 metals, its plasma frequencies missed the measured ones by 13% in the median and were mostly too high, most of all in the magnets Fe and FeSn, at 1.7 and 2.6 times the measured."}, "notes": ["BoltzTraP2 interpolated the bands from 9689 irreducible k-points. The sums over the Fermi surface are at 300 K, without spin–orbit coupling. The plasma frequency is Drude's, unscreened. All electrons are taken to have one mean free path λ, which isn't calculated. Correlations that make electrons heavier are left out."], "caution": "The crystal's structure or ground state is in some doubt; see the notes after the results.", "structure": {"cell": {"a": 11.557, "b": 11.978, "c": 7.723}, "sites": [["Li", "8d", 0.1536, 0, 0], ["Li", "8e", 0.25, 0.1755, 0.25], ["Li", "8f", 0, 0.1945, 0.9084], ["Tl", "8f", 0, 0.0907, 0.2428], ["Tl", "16g", 0.1417, 0.1228, 0.6013]], "relaxed_in": "r²SCAN", "starting_structure": "a calculated one from the Materials Project"}, "values": {"plasma_frequency_eV": 3.28, "rms_fermi_velocity_1e5_m_per_s": 5.3, "resistivity_times_mean_free_path_1e-16_ohm_m2": 26.1, "lowest_plasma_frequency_eV": 3.01, "highest_plasma_frequency_eV": 3.61, "resistivity_times_mean_free_path_along_best_axis_1e-16_ohm_m2": 22.8, "resistivity_times_mean_free_path_along_worst_axis_1e-16_ohm_m2": 29.5}, "ground_state": {"method": "r²SCAN", "program": "dft", "energy_above_hull_meV_per_atom": 86, "magnetic_order": "none"}, "notes_on_the_results": {"notes": ["The plasma frequency is 3.61 eV along c, 3.18 along b and 3.01 along a, with a root mean square of 3.28. On their own k-mesh, these sums have 0.33 states per eV and atom at the Fermi level.", "The resistivity times λ is 22.8 × 10⁻¹⁶ Ω m² along c, 27.0 along b and 29.5 along a, with a harmonic mean of 26.1.", "The remaining notes are on the crystal's structure and ground state.", "The crystal's relaxation moved far from the starting structure.", "The crystal lies 86 meV per atom above another structure of this formula, a measured one (COD 1537705) in space group Pm-3m."]}, "run_times": {"this_property": ["r²SCAN single point with band energies, 18 runs (24 atoms, 96 k-points): from 11 s (bands at 33 k-points) to 3.0 min (bands at 1,938 k-points) on 16 vCPUs, summing to 23 min.", "BoltzTraP2, band interpolation and Boltzmann transport, 5 runs (24 atoms, 8 bands): from 2 s (33 irreducible k-points) to 10 s (1,197 irreducible k-points) on 4 vCPUs (Intel Xeon), summing to 26 s.", "BoltzTraP2, band interpolation and Boltzmann transport, 2 runs (24 atoms, 8 bands): 32 s (3,421 irreducible k-points) and 5.4 min (9,689 irreducible k-points) on 32 vCPUs (AMD EPYC).", "Together these used 9.3 vCPU-hours."]}}